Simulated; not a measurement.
{"material": "amorphous Ge₀.₉Ga₀.₁O₁.₉₅ on monolayer WSe₂", "family": "amorphous insulators on monolayer channels", "design": {"channel": "WSe2", "host": "Ge", "guest": "Ga", "share": 0.1, "nitrogen": 0}, "what": "one periodic stack of amorphous Ge₀.₉Ga₀.₁O₁.₉₅ and monolayer WSe₂, with two interfaces", "formula": "Ga4W12Ge40H8O90Se24", "method": "A stack is periodic, with one perfect trigonal prismatic sheet of 12 formula units between the two faces of a film of the insulator. The film was melted and quenched alone by the learned potential PET-MAD, with every mass set to 25 u, and four hydrogens on each face, which extra anions balance (two H₂O in an oxide). Restraints kept it within 21 Å, the anions apart, and each hydrogen on an anion near its face. That potential, with D3's dispersion, laid the sheet on the film and set the stack's height. Then r²SCAN+rVV10 relaxed its atoms for up to about eight steps at Γ, and r²SCAN at one other k-point lined up the sheet and the film's middle by the potentials at their atoms. The insulator's edges are medians over 6 cells of the glass alone, which PET-MAD quenched and r²SCAN relaxed. They are from PBE0 with 1/ε∞ of exact exchange, in one snapshot of PET-MAD's zero-point and 300 K vibrations. The sheet is cut from the 2H crystal, as r²SCAN+rVV10 relaxes that. Its edges are the free sheet's in HSE06, each moved as spin–orbit coupling moves r²SCAN's. The code is our DFT code, but for the crystal, the spin–orbit shifts and the glass's ε∞, which are VASP's.", "check_against_measurements": {"summary": "This method failed its check, against 20 barriers for holes by photoemission on MoS₂ and WS₂ of one or more layers. A change of insulator was 1.31 eV off (root mean square), where 0.5 was allowed and predicting no change gives 1.28. The values were 1.0 eV off, and the worst, one each of TiO₂ and ZnO, 2.5 eV. Three changes of channel on silica were 0.95 eV off, against 0.57. Six conduction edges by internal photoemission were from 0.4 eV too low to 1.4 eV too high. These figures are from before hydrogen was tethered to the anions in the melt. The channel's gap, which the barrier for electrons subtracts, is unchecked, as are the density, the permittivity and the bonds.", "properties": {}}, "caveats": ["The barriers rest on the dipoles of the film's faces, which the potential and the assumed amount of hydrogen set, and the standard errors leave that out. The potential feels no long-range field, and nothing keeps a film unpolarised. So a stack's barriers are for the film's middle, between faces whose own can differ by 2 eV. An insulator that is grown on a sheet may meet it quite differently, and its screening of the sheet's gap isn't included.", "A stack has a gap if r²SCAN gives it over 0.3 eV at its one k-point. The others are averaged in, and the mean is unsound if they are the majority.", "By our own rule, a cell is partly crystallised if its cations' strongest Bragg peak is over half a perfect crystal's. Glassy ones have 0.15 to 0.4 of it, and some lie between.", "The hybrid's gaps of these glasses can miss those of real films by about 2 eV either way. Silica's is 9.9 eV against a measured 8.9 (Afanas'ev and Stesmans, 2000).", "The quick quench leaves defects in some films, such as molecules of water, or silicon with under four anions."], "this_stack": {"electron_barrier_ev": -0.393, "hole_barrier_ev": 5.256, "r2scan_gap_at_one_k_point_ev": 1.22}, "mean_of_all_stacks": {"electron_barrier_ev": -0.31, "hole_barrier_ev": 5.174, "percent_with_a_gap": 93.75}, "partly_crystallised": false, "strongest_bragg_peak_of_the_cations": 0.272, "closest_pair_across_without_hydrogen": {"atoms": "Se–O", "angstrom": 3.01}, "hydrogens_on_no_anion": 0, "quench_ps": 15.6, "structure_from_learned_potential": {"lattice_angstrom": [[11.424, 0.0, 0.0], [-5.712, 9.894, 0.0], [0.0, 0.0, 26.701]], "sites_fractional": [["W", 0.1575, 0.652, 0.0596], ["Se", 0.823, 0.3196, 0.9961], ["Se", 0.8233, 0.3186, 0.1209], ["W", 0.3234, 0.9857, 0.0586], ["Se", 0.9918, 0.652, 0.9974], ["Se", 0.9902, 0.6527, 0.1215], ["W", 0.1574, 0.1524, 0.0578], ["Se", 0.8231, 0.8177, 0.9963], ["Se", 0.824, 0.8193, 0.1209], ["W", 0.3214, 0.4844, 0.0591], ["Se", 0.9894, 0.1517, 0.9958], ["Se", 0.99, 0.1518, 0.119], ["W", 0.49, 0.8192, 0.0594], ["Se", 0.1569, 0.4864, 0.9964], ["Se", 0.1552, 0.4841, 0.1215], ["W", 0.4892, 0.319, 0.0587], ["Se", 0.1568, 0.9848, 0.9959], ["Se", 0.1567, 0.9865, 0.1205], ["W", 0.6578, 0.6524, 0.0593], ["Se", 0.3236, 0.3196, 0.996], ["Se", 0.322, 0.3184, 0.1205], ["W", 0.8221, 0.9842, 0.0582], ["Se", 0.4898, 0.6505, 0.9982], ["Se", 0.4896, 0.6517, 0.1215], ["W", 0.657, 0.1523, 0.0585], ["Se", 0.3237, 0.8183, 0.9969], ["Se", 0.324, 0.8201, 0.1216], ["W", 0.8239, 0.4856, 0.059], ["Se", 0.4902, 0.1526, 0.9961], ["Se", 0.4901, 0.1529, 0.1203], ["W", 0.9902, 0.8188, 0.0586], ["Se", 0.6569, 0.4857, 0.9972], ["Se", 0.6565, 0.485, 0.1212], ["W", 0.9897, 0.3196, 0.0581], ["Se", 0.6557, 0.9848, 0.9965], ["Se", 0.657, 0.986, 0.121], ["O", 0.3218, 0.0969, 0.6295], ["O", 0.8054, 0.0775, 0.8429], ["O", 0.8438, 0.9919, 0.476], ["O", 0.3457, 0.6582, 0.6019], ["O", 0.0701, 0.9319, 0.6779], ["Ge", 0.1234, 0.0434, 0.5251], ["O", 0.1038, 0.0936, 0.5852], ["O", 0.0177, 0.19, 0.2386], ["O", 0.0326, 0.5148, 0.8084], ["O", 0.826, 0.6337, 0.4226], ["Ge", 0.8223, 0.726, 0.3707], ["Ge", 0.0578, 0.457, 0.7487], ["Ge", 0.8688, 0.0552, 0.263], ["Ge", 0.0032, 0.3469, 0.5644], ["Ge", 0.5117, 0.4211, 0.6205], ["O", 0.601, 0.597, 0.6325], ["O", 0.3635, 0.1838, 0.8395], ["Ge", 0.8546, 0.1581, 0.3678], ["O", 0.9875, 0.2285, 0.4112], ["O", 0.9906, 0.8344, 0.3525], ["O", 0.7463, 0.6412, 0.3142], ["O", 0.6253, 0.6289, 0.851], ["Ge", 0.1741, 0.096, 0.6429], ["O", 0.4299, 0.9354, 0.5959], ["O", 0.8875, 0.8611, 0.8541], ["O", 0.2681, 0.5842, 0.2462], ["Ge", 0.3277, 0.5108, 0.5752], ["Ga", 0.1849, 0.8911, 0.7313], ["Ge", 0.5635, 0.6555, 0.4878], ["O", 0.845, 0.2876, 0.3353], ["Ge", 0.7145, 0.9114, 0.4316], ["Ge", 0.5334, 0.7115, 0.8427], ["Ge", 0.2658, 0.5282, 0.3795], ["O", 0.2306, 0.525, 0.7325], ["O", 0.7599, 0.4475, 0.5005], ["O", 0.7004, 0.0444, 0.6398], ["O", 0.27, 0.0408, 0.5093], ["O", 0.8422, 0.9021, 0.2385], ["O", 0.7323, 0.0818, 0.2507], ["Ge", 0.6565, 0.0131, 0.8084], ["Ge", 0.2139, 0.1855, 0.8209], ["O", 0.5498, 0.3657, 0.5658], ["Ge", 0.4516, 0.2005, 0.2608], ["Ge", 0.611, 0.6631, 0.6927], ["O", 0.1697, 0.4203, 0.5478], ["O", 0.4975, 0.5491, 0.7358], ["O", 0.9782, 0.2835, 0.7411], ["O", 0.2422, 0.863, 0.3215], ["O", 0.3086, 0.402, 0.3778], ["Ge", 0.0026, 0.627, 0.5635], ["Ge", 0.3937, 0.1265, 0.4633], ["O", 0.6594, 0.3589, 0.8736], ["O", 0.0254, 0.6259, 0.4964], ["Ge", 0.7049, 0.977, 0.6966], ["O", 0.121, 0.4621, 0.3415], ["O", 0.3107, 0.0564, 0.7544], ["O", 0.7019, 0.2279, 0.5738], ["Ge", 0.5984, 0.2602, 0.7008], ["O", 0.9862, 0.5486, 0.7195], ["O", 0.1266, 0.73, 0.4114], ["Ge", 0.8795, 0.5387, 0.4553], ["O", 0.2663, 0.8471, 0.6836], ["O", 0.519, 0.7969, 0.8946], ["O", 0.9208, 0.2567, 0.5105], ["O", 0.5256, 0.3494, 0.6758], ["Ge", 0.5626, 0.994, 0.2684], ["Ge", 0.4466, 0.129, 0.7959], ["O", 0.3284, 0.7836, 0.5071], ["O", 0.3658, 0.0138, 0.414], ["Ge", 0.4471, 0.4075, 0.4071], ["O", 0.5093, 0.8239, 0.2542], ["Ge", 0.4163, 0.6629, 0.2819], ["O", 0.5503, 0.1777, 0.4904], ["O", 0.1073, 0.1556, 0.8722], ["O", 0.5973, 0.8396, 0.798], ["O", 0.5493, 0.4076, 0.3587], ["Ge", 0.3786, 0.0072, 0.3493], ["Ge", 0.3159, 0.7783, 0.5713], ["O", 0.9427, 0.2513, 0.6189], ["O", 0.5678, 0.8008, 0.4639], ["O", 0.1684, 0.2108, 0.6816], ["O", 0.3887, 0.6721, 0.3463], ["O", 0.0767, 0.7911, 0.78], ["O", 0.3741, 0.582, 0.8246], ["O", 0.115, 0.1624, 0.4867], ["O", 0.3834, 0.1481, 0.3211], ["O", 0.584, 0.2696, 0.7659], ["O", 0.2433, 0.5616, 0.4401], ["O", 0.1542, 0.7525, 0.5871], ["O", 0.8377, 0.6257, 0.9044], ["O", 0.8416, 0.8685, 0.6122], ["Ge", 0.8007, 0.6888, 0.8504], ["Ge", 0.3785, 0.9857, 0.6489], ["Ge", 0.9665, 0.451, 0.3551], ["O", 0.5238, 0.0025, 0.3313], ["O", 0.5222, 0.0431, 0.8252], ["O", 0.5916, 0.8054, 0.6899], ["O", 0.8769, 0.0032, 0.7025], ["Ga", 0.2031, 0.6875, 0.4614], ["Ge", 0.0901, 0.7573, 0.3519], ["O", 0.7117, 0.709, 0.5214], ["Ge", 0.588, 0.4973, 0.3024], ["Ge", 0.3443, 0.4984, 0.7674], ["O", 0.2604, 0.3248, 0.7806], ["O", 0.4315, 0.5445, 0.524], ["Ge", 0.8509, 0.7821, 0.5592], ["Ge", 0.9736, 0.6166, 0.7788], ["O", 0.9797, 0.5945, 0.3256], ["O", 0.7601, 0.3175, 0.676], ["Ge", 0.7758, 0.2178, 0.6293], ["O", 0.5184, 0.0895, 0.685], ["O", 0.7087, 0.0442, 0.4012], ["O", 0.4935, 0.5627, 0.2745], ["O", 0.9571, 0.4659, 0.5822], ["O", 0.5556, 0.5605, 0.4359], ["Ga", 0.9415, 0.0355, 0.8418], ["Ge", 0.8939, 0.8696, 0.6737], ["Ga", 0.0433, 0.1726, 0.7291], ["O", 0.9929, 0.8746, 0.521], ["O", 0.4983, 0.0857, 0.2361], ["O", 0.348, 0.3968, 0.6131], ["O", 0.0613, 0.0764, 0.7824], ["Ge", 0.9675, 0.1638, 0.4717], ["O", 0.8194, 0.5935, 0.8014], ["O", 0.8734, 0.6524, 0.584], ["O", 0.7857, 0.7263, 0.7081], ["O", 0.3222, 0.1824, 0.2206], ["O", 0.3872, 0.2691, 0.4458], ["O", 0.9207, 0.4401, 0.4185], ["O", 0.8944, 0.0635, 0.3273], ["O", 0.6951, 0.0691, 0.7459], ["Ge", 0.6425, 0.3053, 0.5338], ["O", 0.5807, 0.3728, 0.2607], ["O", 0.7459, 0.8187, 0.3867], ["H", 0.8101, 0.8303, 0.2631], ["H", 0.196, 0.5147, 0.2661], ["H", 0.2517, 0.1883, 0.2385], ["H", 0.014, 0.1932, 0.2024], ["H", 0.5681, 0.3431, 0.8733], ["H", 0.7876, 0.5275, 0.9003], ["H", 0.6874, 0.3779, 0.8389], ["H", 0.4901, 0.7408, 0.9242]]}, "structure_after_r2scan": {"lattice_angstrom": [[11.424, 0.0, 0.0], [-5.712, 9.894, 0.0], [0.0, 0.0, 26.701]], "sites_fractional": [["W", 0.1441, 0.6365, 0.0609], ["Se", 0.8093, 0.3036, 0.9973], ["Se", 0.81, 0.3034, 0.123], ["W", 0.3091, 0.9695, 0.0602], ["Se", 0.9783, 0.6365, 0.9984], ["Se", 0.9764, 0.637, 0.1229], ["W", 0.1441, 0.1361, 0.0594], ["Se", 0.8096, 0.8031, 0.9972], ["Se", 0.8095, 0.8022, 0.1227], ["W", 0.3074, 0.4682, 0.0602], ["Se", 0.9752, 0.1356, 0.9975], ["Se", 0.9762, 0.136, 0.1209], ["W", 0.4764, 0.8045, 0.0608], ["Se", 0.1426, 0.4705, 0.9974], ["Se", 0.1421, 0.4685, 0.1232], ["W", 0.4758, 0.3039, 0.06], ["Se", 0.1431, 0.9691, 0.997], ["Se", 0.1427, 0.97, 0.1226], ["W", 0.6444, 0.6365, 0.0602], ["Se", 0.3095, 0.3032, 0.9969], ["Se", 0.3086, 0.303, 0.1224], ["W", 0.8077, 0.9678, 0.0601], ["Se", 0.4757, 0.6355, 0.9991], ["Se", 0.476, 0.6357, 0.1226], ["W", 0.6437, 0.1372, 0.0603], ["Se", 0.3097, 0.8029, 0.998], ["Se", 0.3101, 0.8042, 0.1235], ["W", 0.8096, 0.4695, 0.0603], ["Se", 0.4763, 0.1367, 0.9976], ["Se", 0.4763, 0.1375, 0.1221], ["W", 0.9764, 0.8036, 0.06], ["Se", 0.6431, 0.4696, 0.9977], ["Se", 0.6428, 0.4695, 0.1229], ["W", 0.9759, 0.3043, 0.0597], ["Se", 0.6429, 0.9706, 0.9979], ["Se", 0.643, 0.9704, 0.1233], ["O", 0.3235, 0.1009, 0.6286], ["O", 0.8073, 0.0848, 0.8415], ["O", 0.8525, 0.9909, 0.4714], ["O", 0.3364, 0.6561, 0.6029], ["O", 0.0724, 0.9362, 0.6779], ["Ge", 0.1268, 0.0452, 0.5253], ["O", 0.1077, 0.0995, 0.5847], ["O", 0.0301, 0.205, 0.2394], ["O", 0.0359, 0.5193, 0.8066], ["O", 0.8248, 0.6394, 0.4222], ["Ge", 0.8229, 0.7273, 0.368], ["Ge", 0.0607, 0.4626, 0.7467], ["Ge", 0.887, 0.0655, 0.2642], ["Ge", 0.005, 0.3482, 0.564], ["Ge", 0.5152, 0.4278, 0.6194], ["O", 0.6039, 0.6034, 0.6319], ["O", 0.36, 0.188, 0.8388], ["Ge", 0.8675, 0.1668, 0.367], ["O", 0.9948, 0.2408, 0.4129], ["O", 0.9915, 0.8374, 0.3514], ["O", 0.7473, 0.6354, 0.3132], ["O", 0.6244, 0.6278, 0.8457], ["Ge", 0.1759, 0.0996, 0.6427], ["O", 0.4301, 0.9365, 0.5956], ["O", 0.8836, 0.8635, 0.8482], ["O", 0.2769, 0.5922, 0.2461], ["Ge", 0.327, 0.5141, 0.5748], ["Ga", 0.1922, 0.8971, 0.7324], ["Ge", 0.5658, 0.6634, 0.4871], ["O", 0.8503, 0.2933, 0.3358], ["Ge", 0.7199, 0.9144, 0.4279], ["Ge", 0.5363, 0.7158, 0.8426], ["Ge", 0.2691, 0.5282, 0.38], ["O", 0.2332, 0.5296, 0.7306], ["O", 0.762, 0.45, 0.4985], ["O", 0.7084, 0.052, 0.6394], ["O", 0.2715, 0.0394, 0.5092], ["O", 0.8699, 0.9165, 0.2397], ["O", 0.7427, 0.0826, 0.2581], ["Ge", 0.6566, 0.0181, 0.8085], ["Ge", 0.2122, 0.1919, 0.8215], ["O", 0.5547, 0.3752, 0.5644], ["Ge", 0.4594, 0.1935, 0.2616], ["Ge", 0.6132, 0.6684, 0.6924], ["O", 0.1709, 0.4185, 0.5462], ["O", 0.4982, 0.5534, 0.7347], ["O", 0.9797, 0.2891, 0.7387], ["O", 0.2468, 0.8656, 0.3225], ["O", 0.3054, 0.3972, 0.3818], ["Ge", 0.0023, 0.6315, 0.5625], ["Ge", 0.3986, 0.1267, 0.4643], ["O", 0.6429, 0.3562, 0.8653], ["O", 0.0259, 0.6333, 0.4957], ["Ge", 0.708, 0.9833, 0.6966], ["O", 0.1255, 0.4642, 0.3417], ["O", 0.3211, 0.063, 0.7529], ["O", 0.7067, 0.238, 0.5753], ["Ge", 0.5996, 0.2658, 0.7003], ["O", 0.9911, 0.5564, 0.7179], ["O", 0.1245, 0.739, 0.4124], ["Ge", 0.8822, 0.5462, 0.4538], ["O", 0.27, 0.8528, 0.6834], ["O", 0.5308, 0.8003, 0.8956], ["O", 0.9185, 0.2462, 0.513], ["O", 0.5271, 0.3545, 0.6745], ["Ge", 0.5712, 0.9874, 0.2711], ["Ge", 0.4511, 0.1394, 0.7973], ["O", 0.3277, 0.7822, 0.5077], ["O", 0.3735, 0.0131, 0.4159], ["Ge", 0.4489, 0.4081, 0.4085], ["O", 0.5297, 0.82, 0.257], ["Ge", 0.423, 0.6586, 0.2824], ["O", 0.5532, 0.1774, 0.4931], ["O", 0.1049, 0.1606, 0.8723], ["O", 0.5969, 0.8447, 0.7977], ["O", 0.5522, 0.4083, 0.3609], ["Ge", 0.3865, 0.0053, 0.3508], ["Ge", 0.3132, 0.7798, 0.5717], ["O", 0.9486, 0.2631, 0.6208], ["O", 0.5731, 0.8085, 0.4615], ["O", 0.1718, 0.2156, 0.6813], ["O", 0.3968, 0.6678, 0.347], ["O", 0.0803, 0.7957, 0.7797], ["O", 0.375, 0.5901, 0.8234], ["O", 0.1196, 0.163, 0.486], ["O", 0.4002, 0.1502, 0.3238], ["O", 0.5852, 0.2771, 0.7648], ["O", 0.2463, 0.5697, 0.4394], ["O", 0.1525, 0.7575, 0.5871], ["O", 0.8397, 0.6301, 0.9017], ["O", 0.8435, 0.8726, 0.6127], ["Ge", 0.8002, 0.6912, 0.8482], ["Ge", 0.3813, 0.9909, 0.6483], ["Ge", 0.9726, 0.4568, 0.3547], ["O", 0.5239, 0.9868, 0.3339], ["O", 0.5231, 0.0487, 0.8248], ["O", 0.5957, 0.8116, 0.6884], ["O", 0.8796, 0.0085, 0.703], ["Ga", 0.2044, 0.6943, 0.4603], ["Ge", 0.0927, 0.7624, 0.3514], ["O", 0.7151, 0.7178, 0.5203], ["Ge", 0.5896, 0.49, 0.3027], ["Ge", 0.346, 0.5047, 0.767], ["O", 0.2602, 0.3309, 0.7803], ["O", 0.4357, 0.557, 0.5249], ["Ge", 0.8507, 0.7853, 0.5597], ["Ge", 0.976, 0.6212, 0.7777], ["O", 0.9857, 0.5995, 0.3251], ["O", 0.7638, 0.3253, 0.6772], ["Ge", 0.7802, 0.2258, 0.6307], ["O", 0.5258, 0.098, 0.6813], ["O", 0.7193, 0.0516, 0.3992], ["O", 0.4885, 0.5479, 0.2754], ["O", 0.9613, 0.4706, 0.5792], ["O", 0.5548, 0.5633, 0.4366], ["Ga", 0.9401, 0.0397, 0.8423], ["Ge", 0.8963, 0.8749, 0.6744], ["Ga", 0.0483, 0.1801, 0.7293], ["O", 0.9965, 0.8761, 0.5232], ["O", 0.506, 0.0774, 0.2388], ["O", 0.3508, 0.4017, 0.6121], ["O", 0.0637, 0.0826, 0.782], ["Ge", 0.9719, 0.1645, 0.4711], ["O", 0.8206, 0.5965, 0.7988], ["O", 0.87, 0.652, 0.5833], ["O", 0.7872, 0.7302, 0.7081], ["O", 0.3261, 0.1668, 0.2226], ["O", 0.3963, 0.2727, 0.4486], ["O", 0.9274, 0.4492, 0.4182], ["O", 0.9193, 0.0788, 0.3286], ["O", 0.6943, 0.0736, 0.7455], ["Ge", 0.647, 0.3116, 0.5338], ["O", 0.5872, 0.3668, 0.2624], ["O", 0.7425, 0.8179, 0.3821], ["H", 0.789, 0.8362, 0.2509], ["H", 0.204, 0.5113, 0.2611], ["H", 0.276, 0.2087, 0.2347], ["H", 0.0263, 0.2048, 0.2031], ["H", 0.5694, 0.3702, 0.8748], ["H", 0.794, 0.5319, 0.8985], ["H", 0.6741, 0.4028, 0.8334], ["H", 0.5031, 0.7449, 0.9257]]}, "definitions": "The barrier for holes is the channel's valence edge less the insulator's, and that for electrons is the insulator's conduction edge less the channel's. By our own rule, the glass's valence edge passes over one filled level for every 20 anions, which in oxides usually puts it 0.2 to 0.7 eV under the highest, and with nitrogen can put it further. Its conduction edge passes over up to as many empty levels that are spread over fewer than ten atoms.", "run_times": ["r²SCAN and HSE06 on the channel in our DFT code, 2 runs (3 to 12 atoms): 24 to 45 s each on 16 vCPUs (AMD EPYC, Intel Xeon).", "melt, quench and vibrations of the glass with PET-MAD, 6 runs (115 atoms): 2,161 to 2,364 s each on 4 vCPUs (AMD EPYC).", "r²SCAN relaxation of the glass in our DFT code, 6 runs (115 atoms): 174 to 769 s each on 16 vCPUs (AMD EPYC, Intel Xeon).", "levels of the glass in our DFT code, once with HSE06 and twice with dielectric-dependent PBE0, 6 runs (115 atoms): 509 to 985 s each on 16 vCPUs (AMD EPYC, Intel Xeon).", "melt and quench of the film with PET-MAD, 16 runs (142 atoms): 1,406 to 2,376 s each on 4 vCPUs (AMD EPYC, Intel Xeon).", "relaxation of the sheet on the film with PET-MAD and D3, 16 runs (178 atoms): 425 to 786 s each on 4 vCPUs (AMD EPYC).", "r²SCAN+rVV10 relaxation of the stack in our DFT code, 16 runs (178 atoms): 83 to 462 s each on 16 vCPUs (AMD EPYC, Intel Xeon)."]}